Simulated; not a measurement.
{"formula": "BaCaCuGe3", "space_group": "Fmmm", "property": "plasma frequency and Fermi velocity", "method": {"name": "r²SCAN", "program": "The DFT code and BoltzTraP2 26.3.1", "known_error": "In our tests on 28 metals, its plasma frequencies missed the measured ones by 13% in the median and were mostly too high, most of all in the magnets Fe and FeSn, at 1.7 and 2.6 times the measured."}, "notes": ["BoltzTraP2 interpolated the bands from 840 irreducible k-points. The sums over the Fermi surface are at 300 K, without spin–orbit coupling. The plasma frequency is Drude's, unscreened. All electrons are taken to have one mean free path λ, which isn't calculated. Correlations that make electrons heavier are left out."], "values": {"plasma_frequency_eV": 1.73, "rms_fermi_velocity_1e5_m_per_s": 4.34, "resistivity_times_mean_free_path_1e-16_ohm_m2": 73.2, "lowest_plasma_frequency_eV": 1.43, "highest_plasma_frequency_eV": 1.97, "resistivity_times_mean_free_path_along_best_axis_1e-16_ohm_m2": 55.7, "resistivity_times_mean_free_path_along_worst_axis_1e-16_ohm_m2": 112}, "structure": {"cell": {"a": 8.496, "b": 9.44, "c": 14.525}, "sites": [["Ba", "8h", 0, 0.2454, 0], ["Ca", "8f", 0.25, 0.25, 0.25], ["Cu", "8i", 0, 0, 0.333], ["Ge", "8i", 0, 0, 0.1739], ["Ge", "16n", 0.2452, 0, 0.4116]], "relaxed_in": "r²SCAN", "starting_structure": "a calculated one from the Open Quantum Materials Database"}, "ground_state": {"method": "r²SCAN", "program": "dft", "energy_above_hull_meV_per_atom": 16, "magnetic_order": "none"}, "notes_on_the_results": {"notes": ["The plasma frequency is 1.97 eV along c, 1.75 along a and 1.43 along b, with a root mean square of 1.73. On their own k-mesh, these sums have 0.15 states per eV and atom at the Fermi level.", "The resistivity times λ is 55.7 × 10⁻¹⁶ Ω m² along c, 71.0 along a and 112 along b, with a harmonic mean of 73.2."]}, "run_times": {"this_property": ["r²SCAN single point with band energies, 7 runs (12 atoms, 144 k-points): from 14 s (bands at 58 k-points) to 39 s (bands at 840 k-points) on 16 vCPUs (AMD EPYC), summing to 2.9 min.", "BoltzTraP2, band interpolation and Boltzmann transport, 4 runs (12 atoms, 5 bands): from 2 s (58 irreducible k-points) to 6 s (840 irreducible k-points) on 4 vCPUs (AMD EPYC), summing to 13 s.", "Together these used 47 vCPU-minutes."]}}